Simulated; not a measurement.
{"step": "Ir(MeCp)(cod)* → Ir(cod)* + (MeCp)*", "covered_by": "NH*, 6 in the cell, or 3.7 a nm²", "abbreviations": {"MeCp": "methylcyclopentadienyl, C6H7", "cod": "1,5-cyclooctadiene, C8H12"}, "face": "Ir(111)", "about": "Part of a network of reactions for the thermal atomic layer deposition of Ir on itself. The slab was cut from the crystal at rev-vdW-DF2's lattice (a = 3.859 Å), and is 11.1 Å thick, with its lowest 67% of atoms held. In rev-vdW-DF2's tests of this slab with Cl, CO and an adatom, a finer k-mesh than the energies' moved an energy of adsorption by up to 0.02 eV (1.0%), a wider cell (where the site was the same) by 0.05 eV (2.3%), and more held layers by 0.06 eV (2.9%), where the percentages are of those energies' mean size.", "method": "Plane-wave PAW DFT in our DFT code. rev-vdW-DF2 made the structures and vibrations, from starts that learned potentials proposed, and r²SCAN+rVV10, optB88-vdW and RPBE are single points on those structures. optB88-vdW is close kin to rev-vdW-DF2, so their agreement shows little. RPBE has no dispersion, so it binds large fragments too weakly, to the slab and to each other. A star marks what is adsorbed. Energies are electronic, with no zero-point energy unless they say so. PET-MAD ran with D3 dispersion. The slab is Ir150, with its lowest 100 atoms held, in a cell of 1.61 nm² by 32.5 Å, with a dipole correction. Its k-mesh is 2×2 shifted for structures and 3×3 shifted for energies, which are extrapolated from a Gaussian smearing of 0.2 eV. Each energy had a search for lower electronic states. rev-vdW-DF2's also tested for a magnet, and the other methods have spin only where it found one. In a bond or a structure the slab's atoms are marked (s) and the layer's (l), and z is from the slab's highest atom under the layer alone. Atoms count as bonded within 1.22 times the sum of their covalent radii plus 0.1 Å, and hollows of different stacking aren't told apart. Wavenumbers are with the slab held still, so by the reduced mass the stretch of a bond to one of its atoms is too low, by up to about half where that atom is much the lighter. The layer is held still too, so the stretch of a heavy atom's bond to one of its light atoms can be several times too low. The layer's copies are spectators, and whatever the equation names is added to them. Every structure has that same count, which stay whole on the slab but are arranged anew, and its energy is taken against the layer alone, as its own search arranged it, which needn't be the lowest way. What is added can squeeze the spectators into the rest of a small cell, which can cost more than on a wide face at this coverage. Only a metal atom that is added, bare or in a complex, may bond to spectators, and not if one of its ligands is their like. Any other bond to one counts as another species, and so as another step. Whether such a layer would form, or last at a process's temperature, isn't tested here. Each reactant and product is at its lowest found, in a cell of its own with the whole layer. But Ir(MeCp)(cod)* was sought by landing the free molecule, so a lower form may lie behind a barrier. A path may pass through such a form, and the values still count from the given one.", "the_layer_alone_in_rev-vdW-DF2": {"copies_by_their_bonds": {"N to 3 Ir": 6}}, "search": "The learned potential PET-MAD began 32 scans, tried tops in 80 further arrangements of the spectators, and refined the lowest. DFT tried 2 of its lowest paths, and a lower one may exist. Moves between sites, of the spectators too, are taken to be faster than the step.", "known_errors": ["Against 15 barriers of small molecules on Ru, Rh, Ir and NiAl, derived from measurements (three are those of functionals that match molecular beams, one of them RPBE), the mean absolute error was 0.41 eV (46% of the mean size) in rev-vdW-DF2, 0.50 (55%) in r²SCAN+rVV10, 0.35 (39%) in optB88-vdW and 0.16 (18%) in RPBE. On average rev-vdW-DF2 put the 7 from the gas 0.56 eV (77%) too low, the 5 splittings on the surface 0.29 eV (31%) too low and the 3 recombinations 0.28 eV (22%) too high. In rev-vdW-DF2, 29 differences between them of over 0.2 eV (0.87 on average) were 58% off, and 86% had the right sign. So rev-vdW-DF2 missed our pass mark (0.2 eV and 25%, with differences under 50% off and 85% right in sign). RPBE met it. Trends between faces are barely tested. No measured case had a halogen, a precursor or a large ligand, or was on Mo or a silicide.", "In all 26 whole reactions that were checked against tabulated enthalpies (of metal halides, carbonyls and RuO₄), all four methods put the way from the gaseous precursor to the film too far uphill, by a mean 1.6 to 1.9 eV a molecule (47% to 57% of the mean size). Their spread doesn't show this error, and how it's shared among the steps is unknown.", "That check is of clean faces. Among spectators only two values were checked, water's binding among O on Ru and CO's barrier to burning among O on Rh (with 0.44 of a layer, against the measured 0.5), and the mean absolute error was 0.18 eV (20% of the mean size) in rev-vdW-DF2, 0.33 (37%) in r²SCAN+rVV10, 0.18 (21%) in optB88-vdW and 0.27 (30%) in RPBE. These are too few for a pass.", "A lower arrangement may exist. A fragment that is no step's reactant has seldom had such a start.", "Of 161 random states and tops on covered faces, a search twice as long from another seed found one lower by over 0.1 eV for 29 (18%), by 1.12 eV at most, and only a higher one for 25. It found one for 1 of the 2 that had none.", "In 14 random cases with no spin in the narrower cells, VASP's r²SCAN+rVV10 gave the saddles' heights over their two ends within 0.008 eV of this program's on average (1.0% of their mean size), and 0.04 eV at worst."], "outcome": "The top is a saddle that was converged on DFT's forces, with a negative curvature along its mode. DFT relaxations from its two sides gave the structures before and after it. Those could stop at 0.05 eV/Å, so either may be a shelf and no true minimum. The saddle's mode hardly changes the reacting Ir–C distance, so it's mainly another motion, such as a turn, a slide or an approach to the slab.", "top_above_the_reactants_eV": {"covered": {"rev-vdW-DF2": 1.53, "r²SCAN+rVV10": 1.49, "optB88-vdW": 1.51, "RPBE": 1.92, "range": "0.43 eV, 27% of their mean size (0.04 eV without RPBE)"}, "clean": {"r²SCAN+rVV10": 0.91, "optB88-vdW": 0.83, "RPBE": 1.23}}, "top_above_the_free_molecule_eV": {"covered": {"rev-vdW-DF2": 0.46, "r²SCAN+rVV10": 0.17, "optB88-vdW": 0.24, "RPBE": 2.26, "range": "2.09 eV, 267% of their mean size (0.29 eV without RPBE)", "signs": "agree"}, "clean": {"r²SCAN+rVV10": -0.73, "optB88-vdW": -0.53, "RPBE": 1.68}}, "rise_of_the_top_from_the_clean_face_eV": {"r²SCAN+rVV10": 0.9, "optB88-vdW": 0.77, "RPBE": 0.59, "signs": "agree"}, "rates": {"about": "By transition-state theory, at kT/h over the highest in free energy of the top and the two sides, with no tunnelling, diffusion or count of equivalent paths. Where two fragments meet, a constant is per site, and is to be multiplied by both coverages. The adsorbate's atoms vibrate harmonically on a rigid slab, with imaginary modes and those under 50 cm⁻¹ raised to that, which understates the entropy of what is loosely bound. They leave out the layer's own vibrations and the entropy of its arrangements. The products apart have no energy here, so no rise to them is counted.", "°C": [200, 300, 400], "forward": {"rev-vdW-DF2_zero_point_change_to_the_top_eV": -0.11, "rev-vdW-DF2_prefactor_over_the_top_at_300_°C_per_s": "6.2e+12", "log10_rate_constant_per_s": {"rev-vdW-DF2": [-2.4, 0.3, 2.2], "r²SCAN+rVV10": [-1.9, 0.7, 2.5], "optB88-vdW": [-2.2, 0.4, 2.3], "RPBE": [-6.5, -3.1, -0.7], "range": [4.6, 3.8, 3.2], "range_without_RPBE": [0.5, 0.4, 0.3]}}, "from_the_gas": {"about": "Of an ideal gas that is trapped at every collision, and then either leaves or takes this step, on 15 sites a nm². It assumes a free way to where the path begins, which may be a ready hole in the layer, so the real chance may be orders of magnitude lower.", "collisions_per_site_and_s_at_10_Pa": [4100.0, 3800.0, 3500.0], "log10_chance_per_collision_if_the_way_in_is_free": {"rev-vdW-DF2": [-9.6, -8.7, -8.1], "r²SCAN+rVV10": [-6.4, -6.1, -5.8], "optB88-vdW": [-7.2, -6.7, -6.4], "RPBE": [-28.8, -24.5, -21.5], "range": [22.4, 18.4, 15.7], "range_without_RPBE": [3.2, 2.6, 2.3]}}}, "in_rev-vdW-DF2": {"apart": {"Ir(MeCp)(cod)*": "no bond to the slab"}, "along_the_path": {"before": {"eV_against_the_top_on_the_structures_mesh": -1.2, "parting_Ir1–C7_Å": 2.24, "bonded": "C to 1 Ir; H to 1 Ir"}, "top": {"eV_against_the_top_on_the_structures_mesh": 0.0, "parting_Ir1–C7_Å": 2.13, "bonded": "C to 1 Ir"}, "after": {"eV_against_the_top_on_the_structures_mesh": -1.86, "parting_Ir1–C7_Å": 3.55, "bonded": "Ir to 3 Ir; C to 1 Ir (×2)"}}, "at_the_top": {"bonds_to_the_slab_Å": {"C9–Ir(s)": [2.15]}, "own_bonds_Å": {"C2–C6": 1.49, "Ir1–C7": 2.13, "C6–C7": 1.41, "C7–C9": 1.49, "C9–H10": 1.15, "C9–C11": 1.48, "C6–C13": 1.46, "C11–C13": 1.37, "Ir1–C15": 2.08, "Ir1–C17": 2.1, "C15–C17": 1.45, "C17–C19": 1.53, "C19–C22": 1.54, "Ir1–C25": 2.13, "C22–C25": 1.51, "Ir1–C27": 2.15, "C25–C27": 1.42, "C27–C29": 1.52, "C15–C32": 1.51, "C29–C32": 1.54}, "bader_charge_e": 0.21, "bader_charges_e": {"Ir1": 0.47, "C2": 0.04, "C6": -0.06, "C7": -0.17, "C9": -0.17, "C11": -0.03, "C13": -0.07, "C15": -0.06, "C17": -0.06, "C19": 0.05, "C22": 0.05, "C25": -0.1, "C27": -0.11, "C29": 0.05, "C32": 0.06}, "work_function_eV": {"the_layer_alone": 4.24, "with_it": 3.32}, "wavenumbers_cm-1": "64i 25 29 35 46 54 69 96 112 134 164 172 174 181 242 258 266 320 330 377 386 406 479 490 522 553 570 601 614 668 675 684 726 767 773 793 808 813 821 865 881 883 891 895 939 953 960 963 983 984 986 988 1007 1055 1055 1067 1133 1144 1152 1166 1175 1190 1210 1215 1236 1275 1280 1304 1312 1328 1341 1342 1363 1395 1415 1420 1423 1425 1439 1440 1448 1466 1504 2426 2874 2898 2903 2904 2922 2942 2949 2951 2955 2963 2966 2981 2987 2998 3009 3018 3090 3113", "to_the_nearest_spectators_Å": ["H33–H(l) 2.45", "H26–H(l) 2.59", "C11–H(l) 2.86"], "structure_Å": "Ir1 0.00 0.00 3.64; C2 2.16 2.46 4.81; H3 3.16 2.92 4.85; H4 1.47 3.19 4.39; H5 1.87 2.25 5.86; C6 2.21 1.22 3.98; C7 1.61 1.05 2.73; H8 1.11 1.86 2.17; C9 2.08 -0.24 2.14; H10 1.23 -1.00 1.97; C11 3.05 -0.75 3.13; H12 3.58 -1.70 3.01; C13 3.13 0.10 4.19; H14 3.75 -0.03 5.09; C15 -0.97 0.99 5.19; H16 -0.53 1.99 5.32; C17 -0.21 -0.11 5.72; H18 0.74 0.13 6.20; C19 -0.84 -1.41 6.22; H20 -1.85 -1.21 6.61; H21 -0.26 -1.79 7.07; C22 -0.89 -2.48 5.10; H23 0.05 -3.05 5.11; H24 -1.70 -3.21 5.29; C25 -1.04 -1.85 3.73; H26 -0.70 -2.47 2.88; C27 -1.97 -0.82 3.42; H28 -2.21 -0.70 2.35; C29 -3.01 -0.26 4.38; H30 -3.92 -0.04 3.81; H31 -3.29 -1.02 5.13; C32 -2.48 1.01 5.06; H33 -2.75 1.89 4.45; H34 -2.96 1.17 6.04; Ir(s) 2.36 -0.32 0.01; H(l) -3.04 2.85 2.21; H(l) 1.06 -4.25 2.23; H(l) 4.98 1.16 2.25"}}, "notes": ["Ir(MeCp)(cod)* is bound differently on the clean face (C to 1 Ir), so the two faces' values are of unlike states.", "On the clean face, the saddle's mode hardly changes the reacting Ir–C distance, so it's mainly another motion, such as a turn, a slide or an approach to the slab.", "The two faces' tops are bound in unlike ways, so their difference includes a change of path.", "In RPBE the reactant lies above the free molecule at this structure, so barriers and rates from that state mean little there."], "run_times": ["a search for a fragment's layers with the learned potential PET-MAD (200 atoms): 5,851 s on 16 vCPUs (AMD EPYC).", "anneals by molecular dynamics, and relaxations with a learned potential, and not DFT (162 atoms): 202 s on one shared H100.", "relaxations with a learned potential, and not DFT (162 atoms): 1 s on one shared H100.", "rev-vdW-DF2 relaxation of a slab in our DFT code, 5 runs (162 atoms): 219 to 375 s each on 16 vCPUs (AMD EPYC, Intel Xeon).", "a run of our DFT code that needed more memory, 3 runs (162 to 196 atoms): 325 to 349 s each on 16 vCPUs (AMD EPYC).", "rev-vdW-DF2 single point on a slab in our DFT code, with a search for lower electronic states, 3 runs (162 to 196 atoms): 862 to 976 s each on 32 vCPUs (AMD EPYC).", "a search for a fragment's poses with the learned potential PET-MAD (184 atoms): 1,918 s on 16 vCPUs (AMD EPYC).", "a search for a step's saddles with the learned potential PET-MAD, 2 runs (184 to 196 atoms): 6,908 to 8,778 s each on 16 vCPUs (AMD EPYC).", "a search for a fragment's poses among spectators with the learned potential PET-MAD (196 atoms): 1,055 s on 16 vCPUs (Intel Xeon).", "rev-vdW-DF2 search for a saddle and its ends in our DFT code, with the learned potential PET-MAD choosing the steps (196 atoms): 5,207 s on 16 vCPUs (AMD EPYC).", "r²SCAN+rVV10 single point on a slab in our DFT code, with a search for lower electronic states, 2 runs (162 to 196 atoms): 1,064 to 1,130 s each on 16 vCPUs (AMD EPYC, Intel Xeon).", "optB88-vdW single point on a slab in our DFT code, with a search for lower electronic states, 2 runs (162 to 196 atoms): 295 to 320 s each on 16 vCPUs (AMD EPYC).", "RPBE single point on a slab in our DFT code, with a search for lower electronic states, 2 runs (162 to 196 atoms): 247 to 286 s each on 16 vCPUs (AMD EPYC).", "rev-vdW-DF2 single point on a slab in our DFT code, with a search for lower electronic states (162 atoms): 137 s on 16 vCPUs (AMD EPYC).", "rev-vdW-DF2 force constants of an adsorbate by finite differences in our DFT code, 6 runs (196 atoms): 2,608 to 6,643 s each on 16 vCPUs (AMD EPYC, Intel Xeon)."]}